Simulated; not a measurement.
{"formula": "Be2B", "space_group": "Fm-3m", "property": "relaxed structure and ground state", "method": {"name": "r²SCAN+rVV10", "program": "dft", "in_general": "The crystal is relaxed with density functional theory in a plane-wave PAW code, using r²SCAN+rVV10, with spin. That is r²SCAN, a meta-GGA functional, with the nonlocal rVV10 term for dispersion forces. DFT starts from a learned potential's guess (PET-MAD or PET-OMat) where that lies near the starting structure, and from the starting structure too where the guess goes far. A few collinear magnetic orders are tried wherever a moment survives, and the relaxation keeps the starting symmetry unless such an order lowers it. All this is at 0 K, for perfectly ordered crystals, without zero-point energy, spin–orbit coupling or a Hubbard U."}, "structure": {"cell": {"a": 4.568}, "sites": [["Be", "8c", 0.25, 0.25, 0.25], ["B", "4a", 0, 0, 0]], "relaxed_in": "r²SCAN+rVV10", "starting_structure": "a measured one from the Crystallography Open Database", "before_relaxation": {"space_group": "Fm-3m", "cell": {"a": 4.67}, "sites": [["Be", "8c", 0.25, 0.25, 0.25], ["B", "4a", 0, 0, 0]]}}, "values": {"volume_Å3_per_atom": 7.95, "density_g_per_cm3": 2.01, "formation_energy_eV_per_atom": 0.053, "cohesive_energy_eV_per_atom": 4.64, "band_gap_eV": 0.0, "magnetic_order": "none"}, "measured": ["Measured at an unlisted temperature: a = 4.670 Å (Wyckoff, Crystal Structures, volume 1, 1963; COD 9009052). The relaxed volume is 6.4% smaller."], "notes_on_the_results": {"notes": ["Relaxed Be₂B: space group Fm-3m, 3 atoms in the primitive cell, 7.95 Å³ per atom, 2.01 g/cm³", "Neighbours: Be has 4 B at 1.98 Å and 6 Be at 2.28 Å [BeB₄ tetrahedron]. B has 8 Be at 1.98 Å [BBe₈ cube].", "Formation energy: 0.053 eV per atom, from hcp Be (space group P6_3/mmc) and α-rhombohedral B (space group R-3m).", "Magnetism: no moments survive from a start with parallel spins.", "Band gap (r²SCAN+rVV10): none, so it is a metal. The density of states at the Fermi level, averaged over about 0.1 eV, is 0.24 per eV per atom."]}, "run_times": {"this_calculation": ["r²SCAN+rVV10 single point, 3 runs (3 atoms): from 2 s (11×11×11 k-mesh, spin-polarised, light settings) to 3 s (7×7×7 k-mesh, spin-polarised) on 4 vCPUs (Intel Xeon), summing to 7 s.", "r²SCAN+rVV10 relaxation, 2 runs (3 atoms, 4 steps): 5 s (12×12×12 k-mesh) and 5 s (21×21×21 k-mesh) on 4 vCPUs.", "r²SCAN+rVV10 single point with band energies (3 atoms, 12×12×12 k-mesh, bands at 256 k-points): 3 s on 4 vCPUs (Intel Xeon).", "Together these used 80 vCPU-seconds."]}}